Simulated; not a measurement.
{"formula": "Y3Cu", "space_group": "Immm", "property": "relaxed structure and formation energy", "method": {"name": "r²SCAN", "program": "dft", "known_error": "On alloys and other crystals with few anions or none in our tests, it missed measured formation enthalpies by 0.05 eV per atom and volumes by 1.5% on average. Its competing phases and elements may have used any of our builds. Put on one zero, their energies agreed within 0.13 meV per atom in nine of ten, but about one magnetic run in fifty ended in another state."}, "notes": ["A learned potential took the relaxation's first steps, and DFT finished it. No distortion of lower symmetry was looked for, except any that an order of spins or orbitals brings, so the crystal may be unstable against one.", "The hull is built from a list of measured and predicted phases of these elements, in the same method. Most of those were relaxed by a learned potential and then loosely by DFT, which in a few left the potential's cell as it was.", "In our tests the cohesive energies of 22 transition metals missed by 0.4 eV per atom on average, and a compound carries its elements' errors in proportion.", "The states at the Fermi level are averaged over about 0.1 eV.", "A label such as Y1 counts that element's sites, in the structure's order.", "The formation energy is relative to hcp Y (ferromagnetic in r²SCAN, unlike the real metal; the moments lower that metal by about 40 meV per Y atom) and fcc Cu."], "values": {"formation_energy_eV_per_atom": -0.04, "energy_above_hull_meV_per_atom": 81, "cohesive_energy_eV_per_atom": 4.1, "band_gap_eV": 0.0, "states_at_fermi_level_per_eV_per_atom": 0.91, "unenhanced_sommerfeld_coefficient_mJ_per_K2_per_mol_of_atoms": 2.15, "density_g_per_cm3": 5.07, "volume_Å3_per_atom": 27.03, "magnetic_order": "none", "dimensions_of_bonding": 3, "is_polar": false, "nearest_neighbours_Å": {"Y–Cu": 2.89}, "neighbours": {"Y1": "4 Cu at 3.21 Å and 10 Y (4 at 3.47, 2 at 3.64 and 4 at 3.84 Å)", "Y2": "2 Cu at 2.89 Å (78° apart) and 10 Y at 3.40 to 3.84 Å", "Cu": "8 Y (4 at 2.89 and 4 at 3.21 Å)"}, "shortest_distances_of_other_pairs_Å": {"Cu–Cu": 3.64}, "lowest_mixture_of_other_formulas": [{"formula": "YCu", "space_group": "Pnma", "share_of_atoms": 0.5, "formation_energy_eV_per_atom": -0.242, "structure_is_from": "the Materials Project"}, {"formula": "Y", "share_of_atoms": 0.5}], "energy_above_that_mixture_meV_per_atom": 81}, "structure": {"cell": {"a": 3.637, "b": 5.285, "c": 11.248}, "sites": [["Y", "2a", 0, 0, 0], ["Y", "4j", 0.5, 0, 0.3006], ["Cu", "2c", 0.5, 0.5, 0]], "relaxed_in": "r²SCAN", "before_relaxation": {"source": "a calculated one from the Alexandria database", "space_group": "Immm", "cell": {"a": 3.636, "b": 5.3, "c": 11.203}, "sites": [["Y", "2a", 0, 0, 0], ["Y", "4j", 0.5, 0, 0.2962], ["Cu", "2c", 0.5, 0.5, 0]]}}, "notes_on_the_results": {"notes": ["Another structure of this formula, one from Alexandria in space group Pnma, lies 69 meV per atom below the crystal. That structure has a formation energy of −0.109 eV per atom and 27.5 Å³ per atom, and is listed with 16 atoms in its primitive cell. On its own mesh of k-points, that structure's gap is zero in r²SCAN.", "No lower state came from starting with parallel or opposed spins."]}, "run_times": {"relaxation_and_ground_state": ["The learned potential PET-MAD, first guess at the structure, which DFT may not use (4 atoms): 12 s on 4 vCPUs (AMD EPYC).", "r²SCAN single point, 14 runs: from 8 s (4 atoms, 320 k-points, light settings) to 34 s (8 atoms, 160 k-points, spin-polarised, light settings) on 4 vCPUs (Intel Xeon), summing to 4.3 min.", "r²SCAN single point, 2 runs (8 atoms, 200 k-points, spin-polarised, light settings): 5 to 17 s each on 16 vCPUs.", "r²SCAN relaxation (4 atoms, 360 k-points, 6 steps): 19 s on 4 vCPUs (Intel Xeon).", "r²SCAN relaxation (4 atoms, 1,944 k-points, 4 steps): 22 s on 16 vCPUs (Intel Xeon).", "r²SCAN single point with band energies (4 atoms, 432 k-points, bands at 327 k-points): 15 s on 4 vCPUs (Intel Xeon).", "Together these used 32 vCPU-minutes."]}}